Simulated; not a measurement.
{"series": "Co(Cp)* → Co(cyclo[CCHCHCHCH])* + H* (Cp is cyclopentadienyl, C5H5), on the clean faces of conductors", "what_changes": "the face", "about": "These values are gathered from the members' own records, and the series may have further members that aren't given here. A pair of members is compared in the methods that have both. The methods disagree on it if two put it in opposite orders, each by more than any stated margin, and it's otherwise too close to tell if one is within that margin. Signs are counted likewise. A percentage is null where the mean size is within the margin. Agreement between methods doesn't show that they're right.", "quantities": [{"quantity": "the reaction's energy, in eV", "methods_and_checks": ["Plane-wave PAW DFT. rev-vdW-DF2 made the structures and vibrations, from starts that learned potentials proposed, and r²SCAN+rVV10, optB88-vdW and RPBE are single points on those structures. optB88-vdW is close kin to rev-vdW-DF2, so their agreement shows little, and RPBE has no dispersion, so it binds large fragments too weakly. A star marks what is adsorbed. Each fragment is alone in its cell on a clean face, where a film that grows is crowded and rough. Energies are electronic, with no zero-point energy unless they say so. Against 9 binding energies of H, O and small molecules on Ru, Rh and Ir, derived from measurements, the mean absolute error was 0.33 eV (29% of the mean size) in rev-vdW-DF2, 0.49 (43%) in r²SCAN+rVV10, 0.33 (29%) in optB88-vdW and 0.29 (25%) in RPBE. In rev-vdW-DF2, all of them were too strong. RPBE's error is mostly that of NH₃ and two alkanes, which it binds too weakly or not at all. In rev-vdW-DF2, 7 differences between them of over 0.2 eV (0.61 on average) were 25% off, and 100% had the right sign. So rev-vdW-DF2 missed our pass mark (0.2 eV and 25%, with differences under 50% off and 85% right in sign). Trends between faces are barely tested. No measured case had a halogen, a precursor or a large ligand, or was on Mo or a compound. In all 26 whole reactions that were checked against tabulated enthalpies (of metal halides, carbonyls and RuO₄), all four methods put the way from the gaseous precursor to the film too far uphill, by a mean 1.6 to 1.9 eV a molecule (47% to 57% of the mean size). Their spread doesn't show this error, and how it's shared among the steps is unknown."], "members": [{"member": "Co(0001)", "note": "Co(cyclo[CCHCHCHCH])* has a ring that lies on the slab, and holds its Co by only one carbon, so it's well on the way to splitting.", "rev-vdW-DF2": 0.1, "r²SCAN+rVV10": 0.15, "optB88-vdW": 0.28, "RPBE": 0.84}, {"member": "CoAl(110)", "note": "Co(Cp)* has a moment, but r²SCAN+rVV10 would make the whole slab a magnet. So that method ran without spin, and its energy includes rev-vdW-DF2's change with spin, of -0.06 eV. Co(Cp)* has a moment in RPBE that differs from rev-vdW-DF2's by over 2 μB, so that energy may include the slab's own magnetism. Co(cyclo[CCHCHCHCH])* has a moment, but r²SCAN+rVV10 would make the whole slab a magnet. So that method ran without spin, and its energy includes rev-vdW-DF2's change with spin, of -0.00 eV.", "rev-vdW-DF2": 0.32, "r²SCAN+rVV10": 0.18, "optB88-vdW": 0.46, "RPBE": 0.63}, {"member": "CoSi(100)", "rev-vdW-DF2": 0.63, "r²SCAN+rVV10": 0.63, "optB88-vdW": 0.67, "RPBE": 0.76}, {"member": "CoSi₂(110)", "rev-vdW-DF2": 0.21, "r²SCAN+rVV10": 0.16, "optB88-vdW": 0.05, "RPBE": 0.08}, {"member": "CoSi₂(111)", "rev-vdW-DF2": 0.49, "r²SCAN+rVV10": 0.41, "optB88-vdW": 0.54, "RPBE": 0.61}], "agreement": {"margin": 0.05, "all methods but RPBE": {"on_each_member's_sign": {"agree": 4, "disagree": 0, "too_close_to_tell": 1}, "on_each_pair's_order": {"agree": 7, "disagree": 1, "too_close_to_tell": 2}}, "all methods": {"on_each_member's_sign": {"agree": 4, "disagree": 0, "too_close_to_tell": 1}, "on_each_pair's_order": {"agree": 4, "disagree": 4, "too_close_to_tell": 2}}, "r²SCAN+rVV10 against rev-vdW-DF2": {"on_each_member's_sign": {"agree": 5, "disagree": 0}, "on_each_pair's_order": {"agree": 7, "disagree": 0, "too_close_to_tell": 3}, "mean_difference": -0.044, "mean_absolute_difference_as_percent_of_the_mean_size": 18.3, "mean_absolute_difference_in_changes_between_members_as_percent_of_their_mean_size": 34.3}, "optB88-vdW against rev-vdW-DF2": {"on_each_member's_sign": {"agree": 4, "disagree": 0, "too_close_to_tell": 1}, "on_each_pair's_order": {"agree": 9, "disagree": 1}, "mean_difference": 0.05, "mean_absolute_difference_as_percent_of_the_mean_size": 32.6, "mean_absolute_difference_in_changes_between_members_as_percent_of_their_mean_size": 58.2}, "RPBE against rev-vdW-DF2": {"on_each_member's_sign": {"agree": 5, "disagree": 0}, "on_each_pair's_order": {"agree": 5, "disagree": 4, "too_close_to_tell": 1}, "mean_difference": 0.234, "mean_absolute_difference_as_percent_of_the_mean_size": 81.7, "mean_absolute_difference_in_changes_between_members_as_percent_of_their_mean_size": 144.0}}}, {"quantity": "the barrier, as the rise from the reactants to the highest of them, the top and the products, in eV", "methods_and_checks": ["Plane-wave PAW DFT. rev-vdW-DF2 made the structures and vibrations, from starts that learned potentials proposed, and r²SCAN+rVV10, optB88-vdW and RPBE are single points on those structures. optB88-vdW is close kin to rev-vdW-DF2, so their agreement shows little, and RPBE has no dispersion, so it binds large fragments too weakly. A star marks what is adsorbed. Each fragment is alone in its cell on a clean face, where a film that grows is crowded and rough. Energies are electronic, with no zero-point energy unless they say so. Against 15 barriers of small molecules on Ru, Rh, Ir and NiAl, derived from measurements (three are those of functionals that match molecular beams, one of them RPBE), the mean absolute error was 0.41 eV (46% of the mean size) in rev-vdW-DF2, 0.50 (55%) in r²SCAN+rVV10, 0.35 (39%) in optB88-vdW and 0.16 (18%) in RPBE. On average rev-vdW-DF2 put the 7 from the gas 0.56 eV (77%) too low, the 5 splittings on the surface 0.29 eV (31%) too low and the 3 recombinations 0.28 eV (22%) too high. In rev-vdW-DF2, 29 differences between them of over 0.2 eV (0.87 on average) were 58% off, and 86% had the right sign. So rev-vdW-DF2 missed our pass mark (0.2 eV and 25%, with differences under 50% off and 85% right in sign). RPBE met it. Trends between faces are barely tested. No measured case had a halogen, a precursor or a large ligand, or was on Mo or a silicide. In all 26 whole reactions that were checked against tabulated enthalpies (of metal halides, carbonyls and RuO₄), all four methods put the way from the gaseous precursor to the film too far uphill, by a mean 1.6 to 1.9 eV a molecule (47% to 57% of the mean size). Their spread doesn't show this error, and how it's shared among the steps is unknown."], "members": [{"member": "Co(0001)", "note": "Co(cyclo[CCHCHCHCH])* has a ring that lies on the slab, and holds its Co by only one carbon, so it's well on the way to splitting.", "rev-vdW-DF2": 1.07, "r²SCAN+rVV10": 1.04, "optB88-vdW": 1.2, "RPBE": 1.6}, {"member": "CoAl(110)", "note": "Co(Cp)* has a moment, but r²SCAN+rVV10 would make the whole slab a magnet. So that method ran without spin, and its energy includes rev-vdW-DF2's change with spin, of -0.06 eV. Co(Cp)* has a moment in RPBE that differs from rev-vdW-DF2's by over 2 μB, so that energy may include the slab's own magnetism. Co(cyclo[CCHCHCHCH])* has a moment, but r²SCAN+rVV10 would make the whole slab a magnet. So that method ran without spin, and its energy includes rev-vdW-DF2's change with spin, of -0.00 eV. The top has a moment, but r²SCAN+rVV10 would make the whole slab a magnet. So that method ran without spin, and its energy includes rev-vdW-DF2's change with spin, of -0.03 eV. The top has a moment in RPBE that differs from rev-vdW-DF2's by over 2 μB, so that energy may include the slab's own magnetism.", "rev-vdW-DF2": 1.04, "r²SCAN+rVV10": 1.01, "optB88-vdW": 1.2, "RPBE": 1.37}, {"member": "CoSi(100)", "rev-vdW-DF2": 0.87, "r²SCAN+rVV10": 0.87, "optB88-vdW": 0.96, "RPBE": 1.04}, {"member": "CoSi₂(110)", "rev-vdW-DF2": 1.02, "r²SCAN+rVV10": 1.04, "optB88-vdW": 1.0, "RPBE": 0.93}, {"member": "CoSi₂(111)", "rev-vdW-DF2": 1.92, "r²SCAN+rVV10": 1.92, "optB88-vdW": 2.02, "RPBE": 2.02}], "agreement": {"margin": 0.05, "all methods but RPBE": {"on_each_member's_sign": {"agree": 5, "disagree": 0}, "on_each_pair's_order": {"agree": 6, "disagree": 0, "too_close_to_tell": 4}}, "all methods": {"on_each_member's_sign": {"agree": 5, "disagree": 0}, "on_each_pair's_order": {"agree": 6, "disagree": 1, "too_close_to_tell": 3}}, "r²SCAN+rVV10 against rev-vdW-DF2": {"on_each_member's_sign": {"agree": 5, "disagree": 0}, "on_each_pair's_order": {"agree": 7, "disagree": 0, "too_close_to_tell": 3}, "mean_difference": -0.008, "mean_absolute_difference_as_percent_of_the_mean_size": 1.4, "mean_absolute_difference_in_changes_between_members_as_percent_of_their_mean_size": 6.0}, "optB88-vdW against rev-vdW-DF2": {"on_each_member's_sign": {"agree": 5, "disagree": 0}, "on_each_pair's_order": {"agree": 6, "disagree": 0, "too_close_to_tell": 4}, "mean_difference": 0.092, "mean_absolute_difference_as_percent_of_the_mean_size": 8.4, "mean_absolute_difference_in_changes_between_members_as_percent_of_their_mean_size": 18.6}, "RPBE against rev-vdW-DF2": {"on_each_member's_sign": {"agree": 5, "disagree": 0}, "on_each_pair's_order": {"agree": 6, "disagree": 1, "too_close_to_tell": 3}, "mean_difference": 0.208, "mean_absolute_difference_as_percent_of_the_mean_size": 20.6, "mean_absolute_difference_in_changes_between_members_as_percent_of_their_mean_size": 68.4}}}]}